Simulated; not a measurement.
{"material": "amorphous ZrO₂", "defect": "Zr vacancy", "method": "These results are calculated by density functional theory, in the hybrid HSE06 unless a key names another functional. The film is modelled by 6 periodic cells, with no surface, which were chosen from 12 for a low energy and a wide gap. First the learned potential PET-MAD-S 1.6 quenched them from the melt at about 70 K/ps, with springs to keep hot anions from pairing. r²SCAN then aged each by keeping whichever of over 100 local disturbances lowered it, and r²SCAN+rVV10 relaxed it to zero stress. Plain r²SCAN then relaxed its atoms once more. Each site is a random Zr atom of a cell. The film only relaxes about the defect, and isn't melted or annealed with it. The search can move the defect by a bond or more, and to another place at each charge. Our plane-wave PAW DFT code relaxed each charge at fixed volume and spin, first in r²SCAN (500 eV) from distorted starts and from the neighbouring charges' structures, and then in HSE06 (450 eV) from the best of those, at Γ. Spin–orbit coupling and zero-point motion are left out. Charged cells have Kumagai and Oba's correction, and vertical levels that of Gake et al., both in our own code, with the film's dielectric constants from perturbation theory in r²SCAN, at Γ in one to three of its cells.", "known_error": "In our tests, mostly on vacancies, H and main-group guests in oxides and nitrides, a site's thermodynamic level in HSE06 moved by 0.05 eV in VASP at the same structures (root mean square), by 0.2 in a cell four times as large, and by 0.2 with 60% more starts, which moved a mean of six sites by 0.1. Most hardly moved, and a few by 1 eV or more. Those starts moved HSE06's vertical levels by 0.4 eV, and formation energies in both HSE06 and r²SCAN by 0.2, apart from two sites in Si₃N₄. Where we compared them, HSE06's gaps of such cells lay from about 1.5 eV under measured ones (SiO₂ and AlN) to about 1 over (Nb₂O₅), so whether a level near an edge is in a real film's gap isn't settled.", "check_against_measurements": "In HSE06, eleven vertical levels in amorphous oxides were 0.9 eV from measured absorption, photoemission and detrapping energies (root mean square), which misses our bar of 0.6, though an absorption also has the attraction that these leave out. The error in a change was 1.2 eV, against 2.1 for predicting none. HSE06's thermodynamic levels in two silicate glasses failed against redox potentials in melts: under 80% of pairs were in order, and changes were worse than predicting none. A melt compensates each charge and these cells don't, and the errors follow the defect's charge, by about 1 eV for each unit.", "definitions": "A level is the Fermi level at which two relaxed charges are equal in energy, whatever barrier lies between them. A vertical level keeps the atoms of its first charge, and has no attraction between electron and hole. Each method's edges are its own highest filled and lowest empty levels of the same cell with nothing added. They can be tail states, and they and the film's own traps can lie on the miscoordinated atoms that a fast quench leaves. U is the level at which a charge gains an electron less that at which it loses one. It is given only at sites where every carrier is on or beside the defect, so its mean needn't be the difference of the mean levels. A carrier counts as spread if under about half of it lies in a sphere of 15 atoms' volume. So small a cell can't hold a shallow, hydrogen-like state. A state with no unpaired electron is spin-restricted. Each method has its own state of each charge, which is the lowest that it found, except that one with a spread carrier has to be 0.7 eV lower to count, and one with a carrier trapped elsewhere 0.5 eV. Charges that weren't tried can be lower, as the film itself can trap further carriers. A bond is any contact within 0.45 Å of the covalent radii's sum that no third atom bridges at over 80°. Formation energies have the Fermi level at the method's own valence edge, and exchange atoms with ω-Zr. They leave out what the glass itself gained, where undoing the defect shows a gain. An atom's spin or share is that in its Voronoi cell.", "charges_tried": ["−2", "−3", "−4"], "site": "3 of 6", "place_angstrom": [4.13, 0.97, 7.46], "bonds_of_the_Zr_that_was_there_in_r2scan": "O at 1.97, O at 1.99, O at 2.04, O at 2.12, O at 2.21, O at 2.57 Å", "the_host_cells_atoms_by_number_of_bonds_in_r2scan": {"O": {"2": 2, "3": 44, "4": 26}, "Zr": {"5": 1, "6": 14, "7": 17, "8": 4}}, "structure_before_relaxing_made_from_the_r2scan_host": {"lattice_angstrom": [[10.934, -0.122, 0.162], [-0.114, 11.28, 0.072], [0.161, 0.07, 10.862]], "positions_angstrom": {"O1": [3.13, 9.31, 3.2], "O2": [2.6, 5.38, 9.8], "O3": [5.47, 4.79, 5.38], "O4": [10.8, 6.61, 10.31], "O5": [4.55, 7.03, 3.26], "O6": [2.62, 10.76, 8.12], "O7": [4.6, 0.75, 9.43], "O8": [3.43, 4.46, 2.07], "O9": [6.38, 7.21, 7.99], "O10": [10.29, 1.44, 11.53], "O11": [7.09, 6.42, 3.68], "O12": [6.81, 1.28, 4.74], "O13": [9.45, -0.11, 6.65], "O14": [0.7, 9.49, 3.93], "O15": [7.52, 9.7, 7.96], "O16": [8.4, 7.69, 9.93], "O17": [2.09, 2.19, 8.44], "O18": [2.09, 0.56, 2.9], "O19": [9.95, 2.79, 7.47], "O20": [8.09, 10.7, 4.19], "O21": [4.83, 9.09, 8.9], "O22": [7.8, 10.85, 10.19], "O23": [1.36, 7.56, 6.01], "O24": [4.35, 2.72, 0.36], "O25": [3.5, 4.63, 7.32], "O26": [9.49, 7.07, 3.08], "O27": [10.01, 9.75, 10.71], "O28": [7.24, 2.45, 10.12], "O29": [2.85, 8.97, 0.73], "O30": [9.56, 6.37, 6.43], "O31": [8.59, 5.69, 1.14], "O32": [11.3, 3.45, 9.98], "O33": [6.01, 9.33, 2.89], "O34": [0.92, 5.54, 1.14], "O35": [10.4, 11.09, 2.65], "O36": [4.42, 11.37, 4.52], "O37": [10.81, 5.21, 4.39], "O38": [1.76, 3.09, 3.58], "O39": [4.76, 0.81, 1.92], "O40": [8.69, 3.93, 5.16], "O41": [4.44, 7.04, 6.27], "O42": [0.84, 10.7, 6.16], "O43": [-0.87, 3.77, 2.12], "O44": [10.79, 1.36, 4.8], "O45": [3.03, 5.32, 4.55], "O46": [4.48, 3.01, 3.83], "O47": [6.97, 3.86, 3.37], "O48": [7.43, 1.69, 7.17], "O49": [7.08, 4.29, 7.31], "O50": [3.61, 6.7, 0.73], "O51": [1.58, 7.08, 3.39], "O52": [0.49, 8.33, 1.2], "O53": [8.52, -2.15, 1.88], "O54": [2.6, 1.38, 5.91], "O55": [9.32, 8.7, 5.12], "O56": [7.27, 0.68, 1.59], "O57": [3.28, 9.25, 5.98], "O58": [-0.09, 0.63, 8.6], "O59": [2.0, -0.06, 10.96], "O60": [5.85, 5.12, 1.22], "O61": [8.75, 4.98, 9.45], "O62": [4.89, 2.57, 6.55], "O63": [2.16, 8.43, 9.18], "O64": [5.61, 5.13, 9.49], "O65": [1.75, 2.48, 11.95], "O66": [5.15, 10.12, 0.27], "O67": [11.18, 5.35, 8.0], "O68": [6.61, 9.12, 5.47], "O69": [5.36, 10.92, 7.0], "O70": [6.27, 7.72, 11.27], "O71": [10.48, 8.63, 8.12], "O72": [1.26, 3.57, 6.27], "Zr73": [6.75, 3.14, 5.47], "Zr74": [9.7, 6.71, 8.46], "Zr75": [10.09, 10.6, 4.74], "Zr76": [8.11, 3.04, 8.47], "Zr77": [9.52, 7.8, 0.93], "Zr78": [0.22, 1.96, 2.57], "Zr79": [1.01, 1.56, 10.16], "Zr80": [1.61, 5.07, 3.0], "Zr81": [6.15, 0.06, 3.25], "Zr82": [8.96, -0.27, 1.03], "Zr83": [0.53, 1.47, 6.7], "Zr84": [10.26, 4.59, 0.39], "Zr85": [1.49, 9.95, 1.99], "Zr86": [1.77, 4.26, 8.33], "Zr87": [3.31, 3.48, 5.48], "Zr88": [4.24, 4.82, 10.97], "Zr89": [5.41, 5.53, 7.36], "Zr90": [6.99, 5.89, -0.26], "Zr91": [7.69, 8.39, 3.82], "Zr92": [8.64, 5.02, 3.35], "Zr93": [3.44, 10.21, 9.93], "Zr94": [5.26, 5.06, 3.3], "Zr95": [5.36, 8.72, 6.94], "Zr96": [4.59, 8.38, 1.72], "Zr97": [3.38, 2.28, 2.22], "Zr98": [1.96, 7.23, 10.82], "Zr99": [10.34, 4.45, 6.24], "Zr100": [7.32, 11.15, 6.26], "Zr101": [2.62, 10.86, 4.73], "Zr102": [10.79, 7.36, 4.73], "Zr103": [9.37, 10.25, 8.75], "Zr104": [3.12, 7.51, 4.69], "Zr105": [1.57, 9.12, 7.35], "Zr106": [6.62, 9.15, 9.83], "Zr107": [5.93, 1.19, 10.98]}}, "gap_in_hse06_ev": 5.15, "gap_in_r2scan_ev": 3.99, "levels": [{"charges": "−2/−3", "above_valence_edge_in_hse06_ev": 2.56, "below_conduction_edge_in_hse06_ev": 2.58, "above_valence_edge_in_r2scan_ev": 1.54}, {"charges": "−3/−4", "above_valence_edge_in_hse06_ev": 1.93, "below_conduction_edge_in_hse06_ev": 3.22, "above_valence_edge_in_r2scan_ev": 1.16}, {"charges": "−2/−4", "above_valence_edge_in_hse06_ev": 2.25, "below_conduction_edge_in_hse06_ev": 2.9, "above_valence_edge_in_r2scan_ev": 1.35}], "vertical_levels": [{"from_charge": "−3", "to_charge": "−4", "above_valence_edge_in_hse06_ev": 3.6, "below_conduction_edge_in_hse06_ev": 1.55}, {"from_charge": "−4", "to_charge": "−3", "above_valence_edge_in_hse06_ev": 0.61, "below_conduction_edge_in_hse06_ev": 4.53}], "u_by_charge_in_hse06_ev": {"−3": -0.64}, "states_in_hse06": [{"charge": "−2", "unpaired_electrons": 0, "carriers": "on or beside the defect", "lowest_of_the_charges_tried_at_fermi_levels": "below 2.25 eV", "formation_energy_in_r2scan_ev": 15.8, "correction_included_in_hse06_ev": 0.93, "new_bonds_between_anions": ["O36–O69 at 1.44 Å"], "other_minima": [{"uncorrected_energy_over_this_in_hse06_ev": 0.59, "unpaired_electrons": 0}, {"uncorrected_energy_over_this_in_hse06_ev": 0.91, "unpaired_electrons": 2}], "unpaired_electrons_tried_in_either_method": [0, 2], "starts": {"HSE06": 3, "r²SCAN": 26}, "largest_force_ev_per_angstrom": 0.029, "relaxed_positions_of_atoms_that_moved_over_0.15_angstrom": {"O2": [2.59, 5.25, 9.91], "O3": [5.57, 4.91, 5.38], "O6": [2.18, 10.63, 8.38], "O7": [4.54, 0.83, 9.64], "O9": [6.23, 7.29, 8.09], "O15": [7.36, 9.87, 7.89], "O17": [1.81, 2.2, 8.39], "O21": [4.8, 9.39, 8.74], "O24": [4.42, 2.75, 0.52], "O36": [4.7, 10.97, 4.96], "O39": [4.76, 0.8, 2.08], "O54": [2.51, 1.41, 5.71], "O58": [-0.27, 0.66, 8.64], "O63": [2.17, 8.01, 9.03], "O68": [6.7, 8.92, 5.49], "O69": [5.19, 10.93, 6.31], "Zr87": [3.39, 3.34, 5.62], "Zr93": [3.43, 10.46, 9.87], "Zr101": [2.57, 10.89, 4.88]}}, {"charge": "−3", "unpaired_electrons": 1, "carriers": "on or beside the defect", "formation_energy_in_r2scan_ev": 17.34, "correction_included_in_hse06_ev": 1.54, "atoms_with_most_spin": [{"atom": "O62", "spin": 0.89, "from_where_the_vacancy_was_made_angstrom": 2.0, "bonds": "Zr at 2.10, Zr at 2.23 Å"}], "other_minima": [{"uncorrected_energy_over_this_in_hse06_ev": 0.58, "unpaired_electrons": 1}], "unpaired_electrons_tried_in_either_method": [1], "starts": {"HSE06": 3, "r²SCAN": 10}, "largest_force_ev_per_angstrom": 0.026, "relaxed_positions_of_atoms_that_moved_over_0.15_angstrom": {"O3": [5.55, 4.93, 5.36], "O6": [2.26, 10.68, 8.3], "O7": [4.61, 0.78, 9.61], "O9": [6.24, 7.25, 8.3], "O11": [7.09, 6.36, 3.4], "O12": [6.88, 1.41, 4.66], "O15": [7.41, 9.82, 7.85], "O17": [1.77, 2.19, 8.41], "O20": [7.99, 10.57, 4.39], "O21": [4.83, 9.4, 8.65], "O24": [4.45, 2.71, 0.54], "O25": [3.59, 4.4, 7.32], "O35": [10.24, 11.1, 2.72], "O36": [4.15, 11.88, 4.29], "O39": [4.73, 0.67, 1.87], "O41": [4.3, 7.07, 6.4], "O54": [2.35, 1.44, 5.78], "O56": [7.22, 0.54, 1.73], "O58": [-0.27, 0.66, 8.69], "O62": [4.9, 2.49, 6.39], "O63": [2.18, 8.09, 9.02], "O68": [6.78, 7.97, 5.58], "O69": [5.69, 10.44, 5.75], "Zr81": [6.03, 0.0, 3.42], "Zr87": [3.21, 3.35, 5.47], "Zr93": [3.46, 10.43, 9.83], "Zr95": [5.44, 8.74, 6.78], "Zr97": [3.42, 2.17, 2.32], "Zr100": [7.37, 11.35, 6.27], "Zr106": [6.52, 9.11, 9.72]}}, {"charge": "−4", "unpaired_electrons": 0, "lowest_of_the_charges_tried_at_fermi_levels": "above 2.25 eV", "formation_energy_in_r2scan_ev": 18.5, "correction_included_in_hse06_ev": 2.3, "unpaired_electrons_tried_in_either_method": [0], "starts": {"HSE06": 2, "r²SCAN": 9}, "largest_force_ev_per_angstrom": 0.014, "relaxed_positions_of_atoms_that_moved_over_0.15_angstrom": {"O3": [5.59, 5.03, 5.34], "O6": [2.28, 10.68, 8.3], "O7": [4.62, 0.79, 9.61], "O9": [6.25, 7.24, 8.32], "O11": [7.08, 6.37, 3.38], "O12": [6.94, 1.39, 4.62], "O15": [7.41, 9.82, 7.84], "O17": [1.79, 2.21, 8.43], "O20": [8.01, 10.54, 4.38], "O21": [4.83, 9.41, 8.66], "O24": [4.45, 2.72, 0.54], "O35": [10.26, 11.08, 2.72], "O36": [4.15, 11.87, 4.28], "O41": [4.33, 7.11, 6.4], "O54": [2.37, 1.43, 5.8], "O56": [7.23, 0.53, 1.71], "O58": [-0.25, 0.65, 8.69], "O61": [8.67, 5.07, 9.33], "O62": [4.93, 2.65, 6.38], "O63": [2.17, 8.08, 9.02], "O68": [6.82, 7.97, 5.59], "O69": [5.7, 10.44, 5.74], "Zr81": [6.04, 0.01, 3.42], "Zr87": [3.31, 3.31, 5.57], "Zr93": [3.46, 10.44, 9.83], "Zr95": [5.48, 8.74, 6.78], "Zr100": [7.38, 11.36, 6.25]}}]}